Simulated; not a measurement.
{"formula": "Y2Zr4Ga3N3", "space_group": "C2/c", "property": "plasma frequency and Fermi velocity", "method": {"name": "r²SCAN", "program": "The DFT code and BoltzTraP2 26.3.1", "known_error": "In our tests on 28 metals, its plasma frequencies missed the measured ones by 13% in the median and were mostly too high, most of all in the magnets Fe and FeSn, at 1.7 and 2.6 times the measured."}, "notes": ["BoltzTraP2 interpolated the bands from 1116 irreducible k-points. The sums over the Fermi surface are at 300 K, without spin–orbit coupling. The plasma frequency is Drude's, unscreened. All electrons are taken to have one mean free path λ, which isn't calculated. Correlations that make electrons heavier are left out."], "structure": {"cell": {"a": 9.999, "b": 5.768, "c": 14.533, "beta": 103.4}, "sites": [["Y", "8f", 0.045, 0.0814, 0.8931], ["Zr", "8f", 0.1107, 0.4104, 0.0832], ["Zr", "8f", 0.2253, 0.4192, 0.4168], ["Ga", "4e", 0, 0.4542, 0.25], ["Ga", "8f", 0.2315, 0.147, 0.2508], ["N", "4c", 0.25, 0.25, 0], ["N", "8f", 0.0838, 0.2509, 0.4999]], "relaxed_in": "r²SCAN", "starting_structure": "a calculated one from the Open Quantum Materials Database"}, "values": {"plasma_frequency_eV": 2.99, "rms_fermi_velocity_1e5_m_per_s": 4.07, "resistivity_times_mean_free_path_1e-16_ohm_m2": 23.8, "lowest_plasma_frequency_eV": 1.57, "highest_plasma_frequency_eV": 3.65, "resistivity_times_mean_free_path_along_best_axis_1e-16_ohm_m2": 16.6, "resistivity_times_mean_free_path_along_worst_axis_1e-16_ohm_m2": 71.9}, "ground_state": {"method": "r²SCAN", "program": "dft", "energy_above_hull_meV_per_atom": 54, "magnetic_order": "none"}, "notes_on_the_results": {"notes": ["The plasma frequency is 3.65 eV at 4° from a, 3.33 along b and 1.57 at 4° from the normal to the ab plane, with a root mean square of 2.99. On their own k-mesh, these sums have 0.35 states per eV and atom at the Fermi level.", "The resistivity times λ is 16.6 × 10⁻¹⁶ Ω m² at 4° from a, 19.2 along b and 71.9 at 4° from the normal to the ab plane, with a harmonic mean of 23.8."]}, "run_times": {"this_property": ["r²SCAN single point with band energies, 7 runs (24 atoms, 120 k-points): from 16 s (bands at 57 k-points) to 3.2 min (bands at 1,116 k-points) on 16 vCPUs, summing to 12 min.", "BoltzTraP2, band interpolation and Boltzmann transport, 4 runs (24 atoms, 8 bands): from 2 s (57 irreducible k-points) to 6 s (1,116 irreducible k-points) on 4 vCPUs (AMD EPYC), summing to 14 s.", "Together these used 3.2 vCPU-hours."]}}